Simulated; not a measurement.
{"formula": "AuGaSn2", "space_group": "R3m", "property": "Mössbauer parameters", "of": {"nucleus": "119Sn"}, "method": {"name": "r²SCAN", "program": "dft", "known_error": "In our tests its isomer shifts missed 27 measured ones by 0.12 mm/s on average, and its splittings were typically a quarter off, and too large for tin(II)."}, "notes": ["The parameters are for atoms at rest. Velocities are for the γ ray of 23.87 keV. The splitting has the sign of eQVzz, for the excited level's tabulated quadrupole moment Q of −132 mb (Stone, IAEA, INDC(NDS)-0833, 2021). A site's number counts its element's sites in the structure's order.", "The isomer shift is against CaSnO₃ or SnO₂, from the density at the nucleus by a straight line that is fitted to the measured shifts of 27 sites. How well it ranks similar crystals hasn't been tested.", "Spin–orbit coupling is left out, which can move the gradients at and beside Au and Sn. In our tests it moved some heavy elements' by next to nothing, and Bi's in Bi₂Se₃ by over half.", "The remaining notes are on the crystal's structure and ground state.", "r²SCAN puts grey tin, the reference for Sn, about 0.1 eV per atom too far below white tin, the metal (against the real difference in Mehl et al., arXiv:2010.07168). So a metal's formation energy can be about 0.1 eV too high for each Sn atom, as our fit to measured intermetallics also finds, with a wide scatter. That changes its energy above the hull only where elemental Sn is a competing phase."], "values": {"sites": {"Sn1": {"isomer_shift_mm_per_s": 2.38, "quadrupole_splitting_mm_per_s": -0.59, "Vzz_1e21_V_per_m2": 7.12, "asymmetry": 0, "Vzz_axis": "along c (towards a neighbouring Sn)"}, "Sn2": {"isomer_shift_mm_per_s": 2.47, "quadrupole_splitting_mm_per_s": -0.4, "Vzz_1e21_V_per_m2": 4.8, "asymmetry": 0, "Vzz_axis": "along c (towards a neighbouring Sn)"}}, "mean_isomer_shift_mm_per_s": 2.42}, "structure": {"cell": {"a": 4.305, "c": 17.878}, "sites": [["Au", "3a", 0, 0, 0], ["Ga", "3a", 0, 0, 0.1598], ["Sn", "3a", 0, 0, 0.409], ["Sn", "3a", 0, 0, 0.5863]], "relaxed_in": "r²SCAN", "starting_structure": "a calculated one from the Alexandria database"}, "ground_state": {"method": "r²SCAN", "program": "dft", "energy_above_hull_meV_per_atom": 141, "magnetic_order": "none"}, "notes_on_the_results": {"notes": ["By Löwdin's projections, Sn1's valence shell holds 1.51 s and 2.50 p electrons, of which the p orbital along the axis of Vzz holds 0.78 electrons, and the two across it 0.86 each on average; Sn2's valence shell holds 1.56 s and 2.47 p electrons, of which the p orbital along the axis of Vzz holds 0.76 electrons, and the two across it 0.85 each on average. These counts move charge from anions to cations, so they compare only between sites with like neighbours, and to about 0.03 electron. In our tests an imbalance of under 0.2 electron followed the gradient poorly. In a few test crystals an s electron was worth about +3.6 mm/s of shift, and a p electron −0.4."]}, "run_times": {"this_property": ["r²SCAN single point with electric field gradients, 2 runs (4 atoms): 36 s (5,324 k-points) and 41 s (12,800 k-points) on 16 vCPUs (Intel Xeon).", "r²SCAN single point (4 atoms, 2,560 k-points): 48 s on 4 vCPUs (Intel Xeon).", "Together these used 24 vCPU-minutes."]}}